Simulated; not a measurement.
{"formula": "ScCr6Si6", "space_group": "P6/mmm", "property": "magnetic ground state among collinear orders", "method": {"name": "r²SCAN", "program": "dft", "known_error": "On metals of V to Ni other than oxides and halides in our tests, it told rightly whether a magnet has a net moment or is an antiferromagnet in 82 of 96, made strong magnets' net moments 14% too large on average, and gave moments to 13 of 22 that have no magnetic order. Its competing phases and elements may have used any of our builds. Put on one zero, their energies agreed within 0.13 meV per atom in nine of ten, but about one magnetic run in fifty ended in another state."}, "notes": ["r²SCAN puts the magnetic metals Cr, Fe and Co too low in energy beside many of their compounds, so one that has been made can seem unstable, most of all where that element is among its competing phases."], "values": {"magnetic_order": "none", "kind_of_order_is_decided_in_this_method": true, "net_moment_μB_per_formula_unit": 0.0}, "structure": {"cell": {"a": 4.897, "c": 8.028}, "sites": [["Sc", "1a", 0, 0, 0], ["Cr", "6i", 0.5, 0, 0.2487], ["Si", "2c", "1/3", "2/3", 0], ["Si", "2d", "1/3", "2/3", 0.5], ["Si", "2e", 0, 0, 0.3492]], "relaxed_in": "r²SCAN", "starting_structure": "a guess, made by putting other elements into another crystal's structure, and relaxing or resizing it with learned potentials"}, "ground_state": {"method": "r²SCAN", "program": "dft", "energy_above_hull_meV_per_atom": 74}, "notes_on_the_results": {"notes": ["This is the lowest state found from 15 collinear starts. With the two compared states relaxed and with the full k-points, the best magnetic state is ferrimagnetic, with moments of up to 1.8 μB, and lies 41 meV per Cr higher."]}}